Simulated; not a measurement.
{"material": "amorphous In₉Se₉₁", "family": "infrared chalcogenide glasses", "design": {"base": "Se", "second": "In", "second_percent": 9, "third": null, "third_percent": 0, "fourth": null, "fourth_percent": 0}, "nominal_atomic_percent": {"In": 9.0, "Se": 91.0}, "method": "One cell of this glass. A learned potential (a NEP) made a melt of about 101 atoms at 1400 K. The DFT code then cooled it on r²SCAN+rVV10's own forces, from 1200 to 300 K at 14 K/ps under 0.3 GPa, at Γ, with large-core PAW datasets, a cutoff of 300 eV, a smearing of 0.15 eV, steps of 10 fs and a loose convergence of the electrons. It then relaxed the atoms and the volume at 0 K, with its usual datasets. One cell's values scatter about the glass's. The load was chosen to bring six trial glasses near their measured densities when a learned potential cooled them. So fast a quench leaves more disorder than a real glass has, and the composition may really crystallise or unmix. The DFT code calculated the cells in r²SCAN+rVV10 at Γ, without spin. A cell counts as relaxed if no force is over 0.15 eV/Å. A learned potential proposes how the ions follow a strain or a field, and directions in which it slides are pinned. That can leave one cell's modulus a fifth too high. The moduli are Voigt's averages, an upper bound. Neighbours are counted within 0.4 Å of the sum of their covalent radii but not across four-membered rings, and their means are over the atoms. The mean bond length averages each kind of bond's median. The formation energy is from the elements' crystals, in the same build and at the same cutoff but on their own k-meshes, with no correction. The electrons' responses are plain r²SCAN's. ε∞ and the Born charges are by perturbation theory, on a shifted 2×2×2 mesh. The spectrum is the DFT code's, of independent electrons on a 2×2×2 mesh, with the empty bands raised by HSE06's shift. Tauc's line is fitted where α is 100,000 to 400,000 per cm. The index is at 1550 nm, from that spectrum alone. The index leaves out the defects' absorption, below the Tauc gap or under 0.25 eV in r²SCAN. From that cut up to the foot of the range of Tauc's fit, or to 0.2 eV above the cut if that is higher, ε₂ is capped by a curve of Tauc's form, (1 − cut/E)², which is scaled to meet the spectrum there, so that ε₂ falls to zero with no step. That shape is a choice. The cut, and the share of ε₂ that the cap keeps, are the whole glass's. A nearly gapless cell's index can be a fifth from the others'. In plain r²SCAN this cell's gap is 1.32 eV at Γ, but 1.21 eV on the spectrum's mesh, so a gap at Γ overstates its band gap.", "check_against_measurements": "None of these values has been checked against measurements.", "atoms_in_the_cell": {"In": 10, "Se": 93}, "density_g_per_cm3": 4.46, "youngs_modulus_gpa": null, "mean_coordination": 2.369, "mean_bond_length_angstrom": 2.465, "formation_energy_ev_per_atom": -0.062, "static_dielectric_constant": 10.406, "refractive_index": 2.642, "tauc_gap_ev": null, "bulk_modulus_gpa": null, "shear_modulus_gpa": null, "electronic_dielectric_constant": 7.251, "hse06_gap_between_levels_at_gamma_ev": 1.851, "failures": [], "structure_relaxed_by_dft": {"cubic_cell_side_angstrom": 14.677, "positions_angstrom": {"In": [[9.937, 10.067, 13.095], [4.533, 7.068, 12.887], [9.018, 9.776, 2.158], [8.064, 6.949, 0.143], [0.258, 6.284, 11.534], [9.452, 13.577, 3.093], [12.948, 2.33, 12.88], [1.951, 6.878, 0.505], [5.935, 12.85, 4.689], [10.079, 0.375, 13.905]], "Se": [[9.612, 4.551, 4.637], [5.179, 7.324, 2.384], [3.991, 7.905, 10.488], [3.262, 9.145, 14.279], [7.226, 7.567, 8.743], [0.94, 2.905, 9.766], [2.323, 13.231, 10.923], [2.137, 5.42, 13.002], [4.382, 11.371, 6.136], [5.341, 2.499, 8.138], [7.628, 3.813, 12.581], [0.46, 9.696, 3.885], [10.236, 8.571, 9.868], [9.938, 9.662, 5.848], [10.619, 1.856, 11.891], [14.59, 10.187, 0.006], [4.164, 14.564, 10.465], [12.992, 12.787, 7.374], [12.256, 4.442, 14.647], [8.981, 12.711, 11.098], [4.384, 7.687, 5.734], [1.441, 9.932, 12.959], [0.527, 0.995, 13.018], [3.375, 3.712, 4.277], [5.254, 6.355, 9.307], [11.466, 10.203, 11.04], [5.26, 0.262, 7.459], [11.923, 12.925, 3.385], [4.637, 2.744, 2.618], [14.288, 13.736, 13.891], [13.294, 6.907, 8.331], [11.573, 6.628, 9.918], [7.427, 9.748, 12.471], [5.402, 0.657, 5.089], [7.863, 0.925, 0.418], [7.998, 9.569, 4.506], [14.575, 4.178, 0.81], [8.44, 12.15, 1.044], [8.021, 4.698, 1.323], [0.262, 2.322, 6.012], [8.987, 3.043, 9.148], [6.279, 9.473, 7.735], [5.255, 4.105, 12.198], [11.166, 6.302, 4.594], [10.338, 8.308, 0.419], [13.966, 7.896, 0.359], [11.731, 1.684, 4.747], [12.859, 9.482, 4.296], [13.987, 10.884, 8.297], [4.622, 5.826, 0.642], [8.586, 0.529, 6.14], [0.358, 7.913, 9.54], [2.009, 6.794, 3.113], [2.659, 11.133, 9.878], [12.192, 0.938, 0.744], [4.443, 2.228, 13.57], [11.075, 2.956, 1.364], [2.497, 1.886, 5.631], [13.724, 12.419, 11.927], [6.298, 11.272, 9.225], [8.496, 12.841, 5.473], [3.134, 2.685, 0.707], [7.383, 3.452, 7.473], [5.59, 13.931, 12.312], [1.591, 14.382, 2.139], [1.828, 5.304, 6.996], [5.036, 13.819, 0.992], [13.693, 4.021, 10.745], [0.479, 11.925, 4.837], [8.429, 12.27, 8.896], [2.266, 13.153, 4.058], [10.772, 0.825, 6.808], [13.807, 0.699, 4.598], [10.357, 7.483, 6.494], [2.513, 4.458, 9.197], [2.829, 13.254, 0.48], [7.687, 14.66, 11.598], [10.561, 12.335, 14.397], [7.326, 7.382, 12.364], [5.797, 11.958, 2.258], [12.997, 7.309, 12.98], [8.607, 4.778, 10.687], [6.477, 8.856, 1.076], [8.606, 1.28, 2.631], [12.558, 14.053, 10.71], [11.862, 10.728, 2.508], [14.397, 3.881, 3.082], [7.723, 5.413, 3.554], [3.935, 9.63, 4.556], [13.807, 14.482, 8.793], [14.567, 6.126, 3.831], [1.615, 11.283, 7.774], [2.349, 7.548, 7.098]]}}, "notes_on_the_results": {"why_null": "Values of tauc_gap_ev that aren't known to be sound are left out. Values of youngs_modulus_gpa, bulk_modulus_gpa and shear_modulus_gpa that aren't known to be sound are left out."}, "run_times": ["melt and quench on a learned NEP in LAMMPS, and an anneal on PET-MAD-S 1.6, of which only 4 hot melts are used here, 6 runs (97 to 104 atoms): 812 to 1,282 s each on 4 vCPUs (AMD EPYC, Intel Xeon).", "r²SCAN+rVV10 dynamics in the DFT code, for one of a quench's four stages, 16 runs (98 to 104 atoms): 155 to 230 s each on one H200.", "r²SCAN+rVV10 relaxation, 4 runs (98 to 104 atoms): 137 to 325 s each on 8 vCPUs (AMD EPYC).", "r²SCAN optical spectrum and HSE06 levels in the DFT code, 4 runs (98 to 104 atoms): 183 to 503 s each on 16 vCPUs (AMD EPYC).", "r²SCAN+rVV10 elastic constants in the DFT code, with the ions' moves proposed by the learned potential PET-MAD-S 1.6, 4 runs (98 to 104 atoms): 286 to 540 s each on 16 vCPUs (AMD EPYC, Intel Xeon).", "r²SCAN response to a field in the DFT code, 3 runs (98 to 104 atoms): 626 to 984 s each on 16 vCPUs (AMD EPYC, Intel Xeon).", "r²SCAN+rVV10 force constants in the DFT code, along moves proposed by the learned potential PET-MAD-S 1.6, 3 runs (98 to 104 atoms): 140 to 574 s each on 16 vCPUs (AMD EPYC, Intel Xeon)."]}